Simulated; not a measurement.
{"formula": "Li2Ce2Ge3", "space_group": "Cmcm", "property": "Bader charges", "method": {"name": "r²SCAN, with Bader's analysis of the density", "program": "our DFT code", "known_error": "In our tests on over 100 crystals, our DFT code's and VASP's mean charges of an element differed by 0.01 e in the median, and by about 0.3 e at most, in perchlorates, where our DFT code's match a calculation with all the electrons."}, "notes": ["Sites are numbered by element in the order of the structure's list, and are given only where an element's atoms differ by 0.05 e or more.", "A Bader charge is not an oxidation state: in a salt it's usually smaller, and in an alloy it also counts how the atoms share the space.", "Our own script averages the atoms' charges, and gives any maximum of the density on a bond between two like atoms of a non-metal or metalloid to those atoms.", "Electrons between the atoms, as in an electride, count as an atom's unless the density has a maximum there.", "The remaining notes are on the crystal's structure and ground state.", "r²SCAN leaves the 4f electron of trivalent Ce at the Fermi level, which can make an insulator a metal. A partly filled 4f shell has several states in r²SCAN, and a calculation can end in one that is up to 0.1 eV per atom above the lowest.", "r²SCAN can give a metal moments that are too large, or that the real one lacks, and can choose the wrong order."], "caution": "The crystal's structure or ground state is in some doubt; see the notes after the results.", "structure": {"cell": {"a": 4.498, "b": 18.804, "c": 6.949}, "sites": [["Li", "8f", 0, 0.1903, 0.0614], ["Ce", "4c", 0, 0.3413, 0.25], ["Ce", "4c", 0, 0.5521, 0.25], ["Ge", "4c", 0, 0.7202, 0.25], ["Ge", "8f", 0, 0.0612, 0.5689]], "relaxed_in": "r²SCAN", "starting_structure": "a measured one from the Crystallography Open Database"}, "values": {"mean_charges_e": {"Li": 0.84, "Ce": 1.38, "Ge": -1.48}, "charges_of_unlike_sites_e": {"Ce1": 1.34, "Ce2": 1.42, "Ge1": -2.22, "Ge2": -1.11}, "mean_basin_volumes_Å3": {"Li": 3.5, "Ce": 23.2, "Ge": 31.1}}, "ground_state": {"method": "r²SCAN", "program": "our DFT code", "energy_above_hull_meV_per_atom": 0, "magnetic_order": "antiferromagnetic", "kind_of_order_is_decided_in_this_method": false}, "notes_on_the_results": {"notes": ["The remaining notes are on the crystal's structure and ground state.", "The magnetic order is undecided, since the states that were compared may fill their orbitals differently.", "In its magnetic order, a distortion shifts atoms by up to 0.02 Å, which is averaged out in the structure that is given."]}, "run_times": {"this_property": ["Our DFT code, r²SCAN single point with Bader charges, with its SCF unconverged (28 atoms, 180 k-points, spin-polarised): 13 min on 16 vCPUs (AMD EPYC).", "Our DFT code, r²SCAN single point with Bader charges (28 atoms, 180 k-points, spin-polarised): 82 min on 32 vCPUs (AMD EPYC).", "Together these used 47 vCPU-hours."]}}